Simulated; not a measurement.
{"formula": "NaSn2(AsO4)3", "space_group": "R-3c", "property": "band gap under pressure", "method": {"name": "r²SCAN, from cells of slightly less and more volume with the shape and atoms relaxed, at 0 K", "program": "dft", "known_error": "In our tests of r²SCAN on nine mostly stiff crystals without moments, the gap's dE/d ln V was on average 1.0 eV from the measured one and its dE/dP 7 meV per GPa, though a soft crystal's error per GPa can be many times that."}, "notes": ["The slopes leave out spin–orbit coupling, which can change them.", "The remaining notes are on the crystal's structure and ground state.", "The gap in r²SCAN is typically 20 to 30% too narrow, by our tests."], "caution": "The crystal's structure or ground state is in some doubt; see the notes after the results.", "values": {"gap_slope_with_pressure_meV_per_GPa": 84.0, "gap_slope_with_log_volume_eV": -8.05, "least_direct_gap_slope_with_log_volume_eV": -8.05, "hydrostatic_bulk_modulus_GPa": 95.8}, "structure": {"cell": {"a": 9.017, "c": 22.728}, "sites": [["Na", "6b", 0, 0, 0], ["Sn", "12c", 0, 0, 0.1431], ["As", "18e", 0.2904, 0, 0.25], ["O", "36f", 0.0239, 0.1813, 0.9165], ["O", "36f", 0.0232, 0.2031, 0.1882]], "relaxed_in": "r²SCAN", "starting_structure": "a calculated one from the Materials Cloud three-dimensional crystals database, as copied in the data set Massive Atomic Diversity"}, "ground_state": {"method": "r²SCAN", "program": "dft", "energy_above_hull_meV_per_atom": 6, "band_gap_eV": 2.92, "band_gap_with_spin_orbit_eV": 2.92, "magnetic_order": "none"}, "notes_on_the_results": {"notes": ["With 2% less and more volume (steps of 0.02 in ln V), and the shape and atoms relaxed, the pressure changes by +1.99 and −1.84 GPa, which is a bulk modulus of 95.8 GPa. Each 1% of volume changes a by 0.20% and c by 0.60%.", "The r²SCAN gap changes by +160 meV when squeezed and by −162 meV when stretched, so dE/d ln V is −8.05 eV and dE/dP is 84.0 meV per GPa.", "The gap stays direct, so the least direct gap has nearly the same slope.", "The remaining notes are on the crystal's structure and ground state.", "The crystal lies 6 meV per atom above another structure of this formula, one built by analogy with a form of NaSn₂P₃O₁₂, in space group R-3."]}, "run_times": {"this_property": ["r²SCAN relaxation in a fixed cell, 5 runs (36 atoms, 4×4×4 k-mesh): from 17 s (2 steps) to 30 s (6 steps) on 16 vCPUs (AMD EPYC), summing to 1.9 min.", "r²SCAN single point with band energies, 3 runs (36 atoms, 16 k-points, bands at 24 k-points): 12 to 13 s each on 16 vCPUs (AMD EPYC), summing to 37 s.", "Together these used 41 vCPU-minutes."]}}